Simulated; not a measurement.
{"formula": "Gd2SeCl4", "space_group": "C2/c", "property": "effective masses", "method": {"name": "r²SCAN without spin–orbit coupling or phonons, as the bare bands' conductivity masses, averaged over each edge's carriers at 300 K", "program": "The DFT code and BoltzTraP2 26.3.1"}, "notes": ["A carrier's mass is the harmonic mean over directions.", "The distance to the next band is the least at one k-point, among the states within 0.1 eV of the edge.", "Spin–orbit coupling on its heavy atoms can change the masses markedly.", "The moments are held in their order, which a real crystal may have lost at 300 K. Another order, even of nearly the same energy, can halve or double a heavy mass.", "Values are capped at 50 mₑ. A heavier mass is only rough, and the interpolation's noise can make it far too light.", "Coordinates of k are in the reciprocal axes of the conventional cell.", "The remaining notes are on the crystal's structure and ground state.", "The gap of a halide in r²SCAN is typically 25 to 35% too narrow, by our tests.", "r²SCAN can choose the wrong magnetic order, or give one to a crystal that really has none."], "caution": "Some of these results are doubtful; see the notes after them.", "structure": {"cell": {"a": 15.639, "b": 6.415, "c": 7.042, "beta": 97.63}, "sites": [["Gd", "8f", 0.1129, 0.2095, 0.0824], ["Se", "4e", 0, 0.9298, 0.25], ["Cl", "8f", 0.092, 0.4082, 0.4155], ["Cl", "8f", 0.2198, 0.0772, 0.8235]], "relaxed_in": "r²SCAN", "starting_structure": "a calculated one from the Open Quantum Materials Database"}, "values": {"electron_mass_mₑ": "over 50", "electron_masses_by_direction_mₑ": {"at 3° from c": "over 50", "along b": "over 50", "at 3° from the normal to the bc plane": "over 50"}, "electron_density_of_states_mass_mₑ": "over 50", "conduction_bottom_at": "Γ", "distance_to_the_next_conduction_band_of_its_spin_eV": 0.0, "hole_mass_mₑ": 1.5, "hole_masses_by_direction_mₑ": {"along c": 0.52, "along b": "over 50", "normal to the bc plane": "over 50"}, "hole_density_of_states_mass_mₑ": 5.8, "effective_density_of_valence_states_at_300_K_per_cm3": 3.5e+20, "valence_top_at": "Γ", "distance_to_the_next_valence_band_of_its_spin_eV": 0.14}, "ground_state": {"method": "r²SCAN", "program": "dft", "energy_above_hull_meV_per_atom": 7, "magnetic_order": "antiferromagnetic", "kind_of_order_is_decided_in_this_method": false}, "notes_on_the_results": {"notes": ["Electrons, whose edge lies at Γ: 240 mₑ at 3° from c, 430 along b and 1100 at 3° from the normal to the bc plane, with a harmonic mean of 410. Their density-of-states mass, with all bands and valleys, is 65 mₑ. At the edge's own wavevector, the next band of its spin lies 0.02 eV higher. Among the states within 0.1 eV of the edge, that vertical distance falls to zero.", "Holes, whose edge lies at Γ: 0.52 mₑ along c, 89 along b and 98 normal to the bc plane, with a harmonic mean of 1.55. Their density-of-states mass, with all bands and valleys, is 5.81 mₑ. At the edge's own wavevector, the next band of its spin lies 0.24 eV lower. Among the states within 0.1 eV of the edge, that vertical distance falls to about 0.14 eV.", "HSE06 puts the conduction bottom at zone-boundary point k = (0.5, 0.5, 0), so the electrons' masses may differ from these.", "The conduction bottom is probably gadolinium's empty 4f level, as it chiefly was in 161 of the 162 similar crystals with such heavy electrons whose edges we analysed. The electrons' masses then depend strongly on where that level falls, and in one repeat a second code's was nearly three times as heavy.", "The remaining notes are on the crystal's structure and ground state.", "The magnetic order is undecided, since the lowest states are too close to rank with confidence."], "on_the_method": {"known_error": "We have no test on magnets or on bands as narrow as its electrons', whose masses depend strongly on the functional, and whose real carriers often hop as small polarons."}}, "run_times": {"this_property": ["r²SCAN single point with band energies, 5 runs (14 atoms, 120 k-points, spin-polarised): from 54 s (bands at 50 k-points) to 2.3 min (bands at 320 k-points) on 16 vCPUs (Intel Xeon), summing to 9.2 min.", "BoltzTraP2, band interpolation and Boltzmann transport (14 atoms, 32 bands, 509 irreducible k-points): 8 s on 4 vCPUs (AMD EPYC).", "Together these used 2.5 vCPU-hours."]}}